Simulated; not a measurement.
{"formula": "Ba2MgO3", "space_group": "C2/c", "property": "band gap", "method": {"name": "HSE06, without phonons or spin–orbit coupling, but for the values that name the coupling", "program": "dft", "known_error": "In our tests on four oxides of alkali or alkaline-earth metals to which it gave over 4 eV, HSE06 was 1.0 to 1.7 eV narrower than the measured band gap."}, "notes": ["HSE06's band edges were sought on its k-mesh, at points where the ground state's bands lie at or near their edges, and where its own levels pointed to a narrower gap. So a place that symmetry doesn't fix is usually taken from those bands, and is only rough.", "Coordinates of k are in the reciprocal axes of the conventional cell.", "In hindsight, the tests on four oxides probably overstate HSE06's error by about a fifth, since for Li₂O and CaO they set its indirect gap against a measured one that is probably direct. With its direct gaps for those two, HSE06 is about 0.8 to 1.35 eV too narrow."], "values": {"band_gap_eV": 5.08, "gap_type": "direct", "valence_top_at": "near k = (0, 0.86, 0)", "conduction_bottom_at": "near k = (0, 0.86, 0)", "least_direct_gap_eV": 5.08, "band_gap_with_spin_orbit_eV": 5.07}, "structure": {"cell": {"a": 5.905, "b": 11.414, "c": 12.616, "beta": 92.99}, "sites": [["Ba", "8f", 0.2357, 0.2054, 0.3496], ["Ba", "8f", 0.2417, 0.1065, 0.9247], ["Mg", "8f", 0.2342, 0.4992, 0.8342], ["O", "4e", 0, 0.002, 0.25], ["O", "4e", 0, 0.4129, 0.25], ["O", "8f", 0.1758, 0.3319, 0.8677], ["O", "8f", 0.2214, 0.0974, 0.5368]], "relaxed_in": "r²SCAN", "starting_structure": "a calculated one from the Materials Project"}, "ground_state": {"method": "r²SCAN", "program": "dft", "energy_above_hull_meV_per_atom": 31, "band_gap_eV": 4.11, "magnetic_order": "none"}, "notes_on_the_results": {"notes": ["The gap with spin–orbit coupling is HSE06's, less the 0.01 eV that the coupling takes from the gap in r²SCAN on this structure."]}, "run_times": {"this_property": ["HSE06 single point with band energies (24 atoms, 20 k-points, bands at 3 k-points): 1.8 min on 16 vCPUs (AMD EPYC).", "r²SCAN+SOC single point with band energies (24 atoms, 24 k-points, with a search for the band edges over many further k-points): 11 min on 16 vCPUs (AMD EPYC).", "Together these used 3.5 vCPU-hours.", "Of these, the runs added for a study of the band edges with spin–orbit coupling (methods run: r²SCAN+SOC) used 3.0 vCPU-hours.", "A calculation may also rest on runs that weren't added for it."]}}